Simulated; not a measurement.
{"formula": "Cs3LaBi2S6", "space_group": "C2/m", "property": "spin–orbit splittings at the band edges", "method": {"name": "r²SCAN with spin–orbit coupling", "program": "dft", "known_error": "In our tests on 11 semiconductors with no atom heavier than tellurium, r²SCAN's split-off energies were typically 5% under the measured ones (in Carrier and Wei, arXiv:cond-mat/0403409), while its gaps are usually too narrow, and its spin splittings have had only one test against measurement (Sakano et al., arXiv:1205.3005)."}, "notes": ["The bands, and so the gap, were made self-consistent with spin–orbit coupling, with no atom moved.", "The crystal has an inversion, which with time reversal keeps every level twofold, so no band's spins are split.", "Coordinates of k are in the reciprocal axes of the conventional cell.", "The remaining notes are on the crystal's structure and ground state.", "Without spin–orbit coupling, the gap in r²SCAN+rVV10 of a compound of Pb, Bi or Po can be far wider than the real one, as it is in PbTe and Bi₂Te₃.", "With spin–orbit coupling a gap in r²SCAN+rVV10 is usually too narrow, so it needn't be nearer the real one than the gap without."], "values": {"r²SCAN_gap_without_the_coupling_eV": 2.52, "r²SCAN_gap_with_the_coupling_eV": 1.94, "valence_top_at": "near k = (0.08, 0, −0.28)", "conduction_bottom_at": "zone-boundary point k = (0, 0, 0.5)", "valence_spin_splitting_meV": 0, "valence_spin_splitting_coefficient_α_eV_Å": 0, "conduction_spin_splitting_meV": 0, "conduction_spin_splitting_coefficient_α_eV_Å": 0}, "structure": {"cell": {"a": 7.289, "b": 12.623, "c": 8.4, "beta": 106.81}, "sites": [["Cs", "2a", 0, 0, 0], ["Cs", "4g", 0, 0.3333, 0], ["La", "2d", 0, 0.5, 0.5], ["Bi", "4h", 0, 0.1666, 0.5], ["S", "4i", 0.2251, 0, 0.6907], ["S", "8j", 0.2329, 0.3308, 0.691]], "relaxed_in": "r²SCAN+rVV10", "starting_structure": "a calculated one from the Alexandria database"}, "ground_state": {"method": "r²SCAN+rVV10", "program": "dft", "energy_above_hull_meV_per_atom": 0, "magnetic_order": "none"}, "notes_on_the_results": {"notes": ["Without the coupling, neither edge is a threefold level that lies clear of the other bands, so no split-off energy is given."]}, "run_times": {"this_property": ["r²SCAN single point, 2 runs (12 atoms): 8 s (24 k-points) and 17 s (100 k-points) on 4 vCPUs (AMD EPYC).", "r²SCAN single point with band energies (12 atoms, 24 k-points, bands at 76 k-points): 9 s on 16 vCPUs (AMD EPYC).", "r²SCAN single point with band energies, 2 runs (12 atoms, 24 k-points): 10 s (bands at 10 k-points) and 13 s (bands at 23 k-points) on 4 vCPUs.", "r²SCAN+SOC single point with band energies (12 atoms, 24 k-points, with a search for the band edges over many further k-points): 13 s on 16 vCPUs (AMD EPYC).", "Together these used 9.1 vCPU-minutes."]}}